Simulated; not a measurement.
{"formula": "Ge5Si11", "space_group": "P1", "property": "spontaneous polarisation and its reversal", "method": {"name": "r²SCAN, with a search for a non-polar structure from which the Berry phase could be followed, at 0 K", "program": "The DFT code, with our own scripts for that search", "known_error": "The error of these figures isn't known, since our tests against measurement counted no such run."}, "notes": ["References were sought only in the crystal's primitive cell. An antipolar order that needs a larger cell wasn't tried, and could lie far lower, even below the crystal.", "The search can miss a real ferroelectric, as in our tests it did NaNO₂, which reverses by turning its groups."], "caution": "Some of these results are doubtful; see the notes after them.", "structure": {"cell": {"a": 6.746, "b": 10.303, "c": 10.304, "alpha": 81.78, "beta": 83.73, "gamma": 70.9}, "sites": [["Ge", "1a", 0, 0, 0], ["Ge", "1a", 0.0012, 0.2508, 0.2502], ["Ge", "1a", 0.0026, 0.8747, 0.3741], ["Ge", "1a", 0.3693, 0.6746, 0.7389], ["Ge", "1a", 0.3714, 0.4253, 0.4812], ["Ge", "1a", 0.3719, 0.0438, 0.6136], ["Ge", "1a", 0.4946, 0.4347, 0.6924], ["Ge", "1a", 0.5025, 0.1852, 0.4356], ["Ge", "1a", 0.8723, 0.7317, 0.5513], ["Ge", "1a", 0.8784, 0.3564, 0.674], ["Si", "1a", 0.0007, 0.6251, 0.1264], ["Si", "1a", 0.0001, 0.375, 0.8794], ["Si", "1a", 0.3711, 0.2931, 0.8656], ["Si", "1a", 0.3738, 0.547, 0.1103], ["Si", "1a", 0.3793, 0.17, 0.2312], ["Si", "1a", 0.3799, 0.7965, 0.3584], ["Si", "1a", 0.379, 0.9192, 0.9876], ["Si", "1a", 0.4967, 0.8105, 0.562], ["Si", "1a", 0.4994, 0.3132, 0.0637], ["Si", "1a", 0.4984, 0.0608, 0.8182], ["Si", "1a", 0.5018, 0.9369, 0.188], ["Si", "1a", 0.502, 0.5654, 0.3093], ["Si", "1a", 0.5016, 0.6868, 0.9424], ["Si", "1a", 0.8707, 0.2367, 0.0467], ["Si", "1a", 0.8692, 0.9836, 0.7971], ["Si", "1a", 0.8729, 0.8577, 0.1716], ["Si", "1a", 0.8732, 0.4874, 0.2966], ["Si", "1a", 0.874, 0.608, 0.9261], ["Si", "1a", 0.878, 0.1089, 0.4239], ["Si", "1a", 0.9922, 0.7503, 0.7564], ["Si", "1a", 0.9958, 0.4991, 0.4983], ["Si", "1a", 0.9956, 0.1209, 0.6269]], "relaxed_in": "r²SCAN", "starting_structure": "a calculated one from the Open Quantum Materials Database"}, "values": {"spontaneous_polarisation_μC_per_cm2": null, "switching_barrier_upper_bound_meV_per_atom": null, "polar_well_depth_upper_bound_meV_per_atom": null, "ideal_switching_field_upper_bound_MV_per_cm": null}, "ground_state": {"method": "r²SCAN", "program": "dft", "energy_above_hull_meV_per_atom": 7, "magnetic_order": "none"}, "notes_on_the_results": {"notes": ["This run failed a check, so its figures are only in these notes, as calculated, and aren't given as values. The non-polar structure that was found is so distant that, without a firm path to it, it says little of the polar well.", "No polarisation or barrier is given. The reference is a non-polar structure halfway to the reversed crystal, but it has no gap, or one under 0.15 eV, in r²SCAN (whose gaps are usually too narrow). Each atom is taken straight to a nearby place of its kind in the reversed copy, so routes on which a group turns far, and most on which layers slide, aren't tried.", "Relaxed with its symmetry held, the reference has space group P-1, and came out 199 meV per atom above the crystal.", "With its own axes and origin, it has a = 6.699 Å, b = 9.536 Å, c = 11.38 Å, alpha = 96.95°, beta = 90.7° and gamma = 110.28°, with Ge at 2i (0.0223, 0.3735, 0.0987), Ge at 2i (0.0752, 0.805, 0.2263), Ge at 2i (0.2196, 0.1574, 0.4116), Ge at 2i (0.246, 0.7836, 0.4121), Ge at 2i (0.3743, 0.4287, 0.4201), Si at 2i (0.0879, 0.5161, 0.4124), Si at 2i (0.1615, 0.8734, 0.6076), Si at 2i (0.1621, 0.6668, 0.7228), Si at 2i (0.1772, 0.6432, 0.0826), Si at 2i (0.2752, 0.0631, 0.2067), Si at 2i (0.2974, 0.297, 0.7571), Si at 2i (0.3039, 0.2729, 0.1038), Si at 2i (0.3672, 0.1331, 0.6013), Si at 2i (0.4327, 0.5623, 0.752), Si at 2i (0.4531, 0.2416, 0.9203) and Si at 2i (0.4573, 0.9975, 0.9031).", "The search found only far references, which take a large shear, or a shift of over 1.2 Å for some atom or 0.56 Å as a root mean square. A real crystal may well not switch by so long a route.", "The remaining notes are on the crystal's structure and ground state.", "At its size, the gap in r²SCAN is typically 20 to 40% too narrow, by our tests, and can be under half the real one."]}, "run_times": {"this_property": ["The learned potential PET-OMat, screening of polarisation-switching paths (32 atoms, 2 paths): 24 s on 4 vCPUs (Intel Xeon).", "r²SCAN relaxation, 4 runs (32 atoms): from 24 s (36 k-points, 4 steps) to 1.9 min (80 k-points, 10 steps) on 16 vCPUs (AMD EPYC), summing to 5.4 min.", "r²SCAN single point, 2 runs (32 atoms): 22 s (72 k-points) and 50 s (150 k-points) on 16 vCPUs (AMD EPYC).", "r²SCAN single point with band energies, 2 runs (32 atoms, 40 k-points): 17 s (bands at 7 k-points) and 42 s (bands at 112 k-points) on 16 vCPUs (AMD EPYC).", "r²SCAN single point with Berry-phase polarisation, 5 runs (32 atoms, 60 k-points): 23 to 32 s each on 16 vCPUs (AMD EPYC), summing to 2.4 min.", "r²SCAN single point with Berry-phase polarisation, stopped by an error, 2 runs (32 atoms, 60 k-points): 73 to 79 s each on 16 vCPUs (AMD EPYC).", "Together these used 3.4 vCPU-hours."]}}